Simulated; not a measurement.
{"layers_of": "C", "formula": "C", "series": "Only the coverage changes.", "face": "W(110)", "about": "Part of a network of reactions for the thermal atomic layer deposition of W on itself. The slab was cut from the crystal at rev-vdW-DF2's lattice (a = 3.172 Å), and is 6.7 Å thick, with its lowest 50% of atoms held. In rev-vdW-DF2's tests of this slab with Cl, CO and an adatom, a finer k-mesh than the energies' moved an energy of adsorption by up to 0.04 eV (2.1%), a wider cell (where the site was the same) by 0.010 eV (0.5%), and more held layers by 0.02 eV (0.8%), where the percentages are of those energies' mean size.", "method": "Plane-wave PAW DFT in our DFT code. rev-vdW-DF2 made the structures and vibrations, from starts that learned potentials proposed, and r²SCAN+rVV10, optB88-vdW and RPBE are single points on those structures. optB88-vdW is close kin to rev-vdW-DF2, so their agreement shows little. RPBE has no dispersion, so it binds large fragments too weakly, to the slab and to each other. A star marks what is adsorbed. Energies are electronic, with no zero-point energy unless they say so. PET-MAD ran with D3 dispersion. The slab is W64, with its lowest 32 atoms held, in a cell of 1.14 nm² by 22.5 Å, with a dipole correction. Its k-mesh is 3×3 for structures and 3×3 for energies, which are extrapolated from a Gaussian smearing of 0.2 eV. Each energy had a search for lower electronic states. rev-vdW-DF2's also tested for a magnet, and the other methods have spin only where it found one. Each layer is the lowest that was found with every copy whole and touching the slab, and with no atom of the slab over about 1.8 Å from its site. It has to repeat with the cell, so an order that doesn't fit is missed. Copies may not come within bonding distance, of about 1.25 single bonds, except by metal, Si or B atoms, or as bare P. Nothing here tests a layer against breaking up, or against a compound of the film.", "known_errors": ["Against 9 binding energies of H, O and small molecules on Ru, Rh and Ir, derived from measurements, the mean absolute error was 0.33 eV (29% of the mean size) in rev-vdW-DF2, 0.49 (43%) in r²SCAN+rVV10, 0.33 (29%) in optB88-vdW and 0.29 (25%) in RPBE. In rev-vdW-DF2, all of them were too strong. RPBE's error is mostly that of NH₃ and two alkanes, which it binds too weakly or not at all. In rev-vdW-DF2, 7 differences between them of over 0.2 eV (0.61 on average) were 25% off, and 100% had the right sign. So rev-vdW-DF2 missed our pass mark (0.2 eV and 25%, with differences under 50% off and 85% right in sign). Trends between faces are barely tested. No measured case had a halogen, a precursor or a large ligand, or was on Mo or a compound.", "Against the 7 densest layers seen in vacuum on Ru and Rh, the mean absolute error was 0.10 of a layer (17% of the mean size) in rev-vdW-DF2, 0.14 (23%) in r²SCAN+rVV10, 0.10 (17%) in optB88-vdW and 0.08 (14%) in RPBE. Ours end where one more molecule binds by under 30 kT, partly at assumed temperatures, and Cl's and Br's were 56% and 31% too dense in rev-vdW-DF2, though slow sticking may limit the measured ones. Against 2 measured falls of binding with coverage on Ru, the mean absolute error was 0.18 eV (41% of the mean size) in rev-vdW-DF2, 0.15 (34%) in r²SCAN+rVV10, 0.18 (40%) in optB88-vdW and 0.07 (16%) in RPBE. So rev-vdW-DF2 met our pass mark (20% in the layers, and 0.2 eV and 50% in the falls). No measured case was of a large ligand, or on Mo or a compound.", "For 42 random fragments and faces, a search twice as long from another seed differed by 0.010 eV a copy on average over 216 counts (4% of their mean change with coverage), and 0.24 at worst, where no atom of the slab had moved by over 0.8 Å. Where one had, it was 0.037 eV a copy on average over 69 counts (11% of their mean change with coverage), and 0.23 at worst.", "In 54 random cases with no spin in the narrower cells, VASP's r²SCAN+rVV10 gave the changes in a copy's mean energy with coverage within 0.011 eV of this program's on average (2.4% of their mean size), and 0.05 eV at worst."], "search": "At each count the learned potential PET-MAD began 64 to 128 relaxations, of ordered and random arrangements and of changes to the lowest. Another learned potential also ranked the lowest, with short anneals. DFT relaxed up to 4 of each count, and a lower one may exist.", "reaction": "CH4(g) → C* + 2 H2(g)", "how_to_read": "A further copy's energy is the mean for those added since the row before. Structures have z from the clean slab's highest atom. Only the last listed copy vibrates, with everything else still, and it needn't be a typical one.", "clean_face_in_rev-vdW-DF2": {"sides_Å": [[10.99, 0.0], [-3.66, 10.36]], "repeats_of_its_smallest_cell": 16, "work_function_eV": 5.02, "highest_atoms_Å": "W 0.00 0.00 -2.17; W -0.92 2.59 -2.17; W -1.83 5.18 -2.17; W -2.75 7.77 -2.17; W 2.75 0.00 -2.17; W 1.83 2.59 -2.17; W 0.92 5.18 -2.17; W 0.00 7.77 -2.17; W 5.49 0.00 -2.17; W 4.58 2.59 -2.17; W 3.66 5.18 -2.17; W 2.75 7.77 -2.17; W 8.24 0.00 -2.17; W 7.32 2.59 -2.17; W 6.41 5.18 -2.17; W 5.49 7.77 -2.17; W 0.92 1.30 0.00; W 0.00 3.88 0.00; W -0.92 6.47 0.00; W -1.83 9.06 0.00; W 3.66 1.30 0.00; W 2.75 3.88 0.00; W 1.83 6.47 0.00; W 0.92 9.06 0.00; W 6.41 1.29 0.00; W 5.49 3.89 0.00; W 4.58 6.47 0.00; W 3.66 9.06 0.00; W 9.16 1.29 0.00; W 8.24 3.88 0.00; W 7.32 6.47 0.00; W 6.41 9.06 0.00"}, "layers": [{"copies": 1, "per_nm²": 0.9, "each_further_copy_eV": {"rev-vdW-DF2": 0.72, "r²SCAN+rVV10": 0.68, "optB88-vdW": 0.8, "RPBE": 1.11, "range": "0.43 eV, 52% of their mean size (0.12 eV without RPBE)", "signs": "agree"}, "in_rev-vdW-DF2": {"copies_by_their_bonds": {"C to 5 W": 1}, "bonds_to_the_slab_Å": {"C–W": "2.00 to 2.59"}, "mean_bader_charge_e": -1.44, "work_function_eV": 5.04, "largest_move_of_a_slab_atom_Å": 0.37, "the_last_copy's_wavenumbers_cm-1": "308 522 824", "structure_Å": "C 8.24 0.00 0.44"}}, {"copies": 4, "per_nm²": 3.5, "each_further_copy_eV": {"rev-vdW-DF2": 0.65, "r²SCAN+rVV10": 0.69, "optB88-vdW": 0.75, "RPBE": 1.05, "range": "0.40 eV, 51% of their mean size (0.10 eV without RPBE)", "signs": "agree"}, "mean_of_all_copies_eV": {"rev-vdW-DF2": 0.67, "r²SCAN+rVV10": 0.69, "optB88-vdW": 0.76, "RPBE": 1.07}, "in_rev-vdW-DF2": {"copies_by_their_bonds": {"C to 5 W": 4}, "bonds_to_the_slab_Å": {"C–W": "2.03 to 2.58"}, "to_the_nearest_other_copy_Å": "2.75", "mean_bader_charge_e": -1.35, "work_function_eV": 5.04, "largest_move_of_a_slab_atom_Å": 0.48, "the_last_copy's_wavenumbers_cm-1": "267 701 804", "structure_Å": "C -1.83 5.18 0.47; C -2.75 7.77 0.47; C 10.99 0.00 0.47; C 10.07 2.59 0.48"}}, {"copies": 6, "per_nm²": 5.3, "each_further_copy_eV": {"rev-vdW-DF2": 1.09, "r²SCAN+rVV10": 1.05, "optB88-vdW": 1.13, "RPBE": 1.37, "range": "0.32 eV, 28% of their mean size (0.08 eV without RPBE)", "signs": "agree"}, "mean_of_all_copies_eV": {"rev-vdW-DF2": 0.81, "r²SCAN+rVV10": 0.81, "optB88-vdW": 0.88, "RPBE": 1.17}, "in_rev-vdW-DF2": {"copies_by_their_bonds": {"C to 5 W": 4, "C to 4 W": 2}, "bonds_to_the_slab_Å": {"C–W": "1.97 to 2.64"}, "to_the_nearest_other_copy_Å": "2.75 to 5.33", "mean_bader_charge_e": -1.3, "work_function_eV": 5.23, "largest_move_of_a_slab_atom_Å": 0.48, "the_last_copy_is_bonded": "C to 4 W", "the_last_copy's_wavenumbers_cm-1": "106 631 652", "structure_Å": "C 9.16 5.18 0.41; C 8.24 7.77 0.53; C 10.99 0.00 0.41; C 10.07 2.59 0.53; C 2.75 7.77 1.25; C 4.58 2.59 1.25"}}, {"copies": 8, "per_nm²": 7.0, "mean_of_all_copies_eV": {"rev-vdW-DF2": 0.82, "r²SCAN+rVV10": 0.88, "optB88-vdW": 0.87, "RPBE": 1.19}, "in_rev-vdW-DF2": {"copies_by_their_bonds": {"C to 5 W": 5, "C to 4 W": 3}, "bonds_to_the_slab_Å": {"C–W": "1.97 to 2.61"}, "to_the_nearest_other_copy_Å": "2.82 to 2.89", "copies_under_a_slab_atom": 1, "mean_bader_charge_e": -1.39, "work_function_eV": 4.92, "largest_move_of_a_slab_atom_Å": 1.69, "the_last_copy_is_bonded": "C to 4 W", "the_last_copy's_wavenumbers_cm-1": "440 492 752", "structure_Å": "C -1.98 5.14 0.99; C 11.11 0.22 0.41; C 5.50 -0.09 0.13; C 5.08 2.43 1.44; C 8.25 7.82 0.25; C 2.70 7.53 0.48; C 3.64 4.81 0.16; C 1.28 3.79 1.33"}}, {"copies": 10, "per_nm²": 8.8, "mean_of_all_copies_eV": {"rev-vdW-DF2": 0.96, "r²SCAN+rVV10": 1.06, "optB88-vdW": 1.0, "RPBE": 1.33}, "in_rev-vdW-DF2": {"copies_by_their_bonds": {"C to 4 W": 5, "C to 6 W": 2, "C to 5 W": 2, "C to 3 W": 1}, "bonds_to_the_slab_Å": {"C–W": "1.97 to 2.45"}, "to_the_nearest_other_copy_Å": "2.64 to 3.64", "copies_under_a_slab_atom": 2, "mean_bader_charge_e": -1.37, "work_function_eV": 5.02, "largest_move_of_a_slab_atom_Å": 1.33, "the_last_copy_is_bonded": "C to 4 W", "the_last_copy's_wavenumbers_cm-1": "450 569 714", "structure_Å": "C 5.05 8.89 1.47; C 0.74 7.14 1.23; C 2.26 1.41 0.98; C 9.66 0.75 -0.75; C 9.82 2.61 1.24; C -2.71 7.97 0.32; C 3.86 7.02 -0.79; C 3.78 4.99 0.89; C -1.90 5.21 0.20; C 5.65 -0.06 0.89"}}, {"copies": 11, "per_nm²": 9.7, "mean_of_all_copies_eV": {"rev-vdW-DF2": 0.98, "r²SCAN+rVV10": 1.08, "optB88-vdW": 1.0, "RPBE": 1.32}, "in_rev-vdW-DF2": {"copies_by_their_bonds": {"C to 5 W": 5, "C to 3 W": 4, "C to 4 W": 2}, "bonds_to_the_slab_Å": {"C–W": "1.97 to 2.47"}, "to_the_nearest_other_copy_Å": "2.83 to 3.50", "copies_under_a_slab_atom": 2, "mean_bader_charge_e": -1.34, "work_function_eV": 5.3, "largest_move_of_a_slab_atom_Å": 1.58, "the_last_copy_is_bonded": "C to 4 W", "the_last_copy's_wavenumbers_cm-1": "501 531 568", "structure_Å": "C 9.97 2.41 0.34; C 0.32 5.66 1.32; C 5.21 0.02 1.45; C 7.10 9.94 -0.04; C 2.89 8.10 0.10; C 5.22 10.02 2.14; C 2.14 2.16 1.40; C 4.60 2.50 0.03; C 7.18 4.75 1.17; C 3.78 5.37 0.32; C 8.48 7.73 1.33"}}, {"copies": 12, "per_nm²": 10.5, "mean_of_all_copies_eV": {"rev-vdW-DF2": 0.99, "r²SCAN+rVV10": 1.1, "optB88-vdW": 1.02, "RPBE": 1.36}, "in_rev-vdW-DF2": {"copies_by_their_bonds": {"C to 5 W": 5, "C to 4 W": 4, "C to 3 W": 2, "C to 6 W": 1}, "bonds_to_the_slab_Å": {"C–W": "1.98 to 2.51"}, "to_the_nearest_other_copy_Å": "2.75 to 2.98", "copies_under_a_slab_atom": 3, "mean_bader_charge_e": -1.38, "work_function_eV": 5.11, "largest_move_of_a_slab_atom_Å": 1.65, "the_last_copy_is_bonded": "C to 5 W", "the_last_copy's_wavenumbers_cm-1": "491 750 778", "structure_Å": "C -0.05 7.61 1.33; C 2.42 0.48 1.43; C 5.09 9.55 1.45; C 7.10 3.82 1.32; C 2.64 7.54 0.02; C -0.57 2.57 1.14; C 4.66 2.95 0.13; C 8.45 1.81 -0.83; C 3.34 5.26 1.72; C 5.64 0.16 0.36; C -2.84 7.39 0.32; C 11.14 -0.19 0.03"}}, {"copies": 14, "per_nm²": 12.3, "mean_of_all_copies_eV": {"rev-vdW-DF2": 1.11, "r²SCAN+rVV10": 1.24, "optB88-vdW": 1.13, "RPBE": 1.46}, "in_rev-vdW-DF2": {"copies_by_their_bonds": {"C to 5 W": 7, "C to 3 W": 4, "C to 4 W": 3}, "bonds_to_the_slab_Å": {"C–W": "1.95 to 2.51"}, "to_the_nearest_other_copy_Å": "2.60 to 2.98", "copies_under_a_slab_atom": 3, "mean_bader_charge_e": -1.33, "work_function_eV": 5.5, "largest_move_of_a_slab_atom_Å": 1.57, "the_last_copy_is_bonded": "C to 3 W", "the_last_copy's_wavenumbers_cm-1": "372 582 675", "structure_Å": "C 0.01 0.23 0.04; C 10.09 2.52 1.56; C 5.52 0.20 0.38; C 2.51 7.64 0.02; C 8.07 7.68 0.37; C 6.55 2.97 2.22; C 5.23 5.71 -0.86; C 2.44 0.51 1.45; C 3.52 5.24 1.68; C 4.78 3.05 -0.04; C 1.30 3.90 1.47; C 8.87 4.88 0.14; C 0.18 7.38 1.50; C 4.91 8.44 1.38"}}, {"copies": 15, "per_nm²": 13.2, "mean_of_all_copies_eV": {"rev-vdW-DF2": 1.16, "r²SCAN+rVV10": 1.28, "optB88-vdW": 1.19, "RPBE": 1.52}, "in_rev-vdW-DF2": {"copies_by_their_bonds": {"C to 5 W": 6, "C to 3 W": 4, "C to 4 W": 3, "C to 7 W": 1, "C to 6 W": 1}, "bonds_to_the_slab_Å": {"C–W": "1.96 to 2.61"}, "to_the_nearest_other_copy_Å": "2.16 to 3.37", "copies_under_a_slab_atom": 5, "mean_bader_charge_e": -1.32, "work_function_eV": 5.41, "largest_move_of_a_slab_atom_Å": 1.51, "the_last_copy_is_bonded": "C to 3 W", "the_last_copy's_wavenumbers_cm-1": "495 526 624", "structure_Å": "C 4.75 8.37 1.27; C 8.49 3.07 -0.66; C 2.35 6.03 -0.74; C 10.02 2.45 1.68; C 7.01 4.92 2.15; C 0.09 0.21 0.04; C 1.25 3.84 1.49; C 3.44 5.31 1.77; C 8.98 5.01 0.17; C 5.30 5.46 -0.56; C 8.17 7.75 0.38; C 0.38 7.47 1.43; C 4.72 2.96 0.12; C 1.94 10.60 0.38; C 2.46 0.50 1.55"}}], "denser_layers": "With 16 copies DFT's relaxations left no such layer: two copies came within bonding distance (1 start). So the last row is where the search ended, and a real layer may saturate before or after it.", "unevenness": "In rev-vdW-DF2 these counts lie above patches of a thinner and a denser layer: 6 (0.22 eV a cell), 10 (0.32 eV a cell), 11 (0.24 eV a cell). Either the copies gather into islands, or the denser layer rebuilds the face, or the cell or the search missed a lower arrangement.", "whether_the_methods_agree_on_further_copies": {"margin_eV": 0.05, "on_each_member's_sign": {"agree": 3, "disagree": 0}, "on_each_pair's_order": {"agree": 2, "disagree": 0, "too_close_to_tell": 1}}, "doubts": ["Some of these results are doubtful; see the notes after them."], "notes_on_the_results": {"doubts": ["With 8, 10, 11, 12, 14, 15 in the cell, atoms of the slab move by up to 1.7 Å, which the listed structures don't show. So those energies include a lifting of atoms or a rebuilding of the face, which wasn't searched for itself. They can lie several eV a cell above the lowest, so no further copy's energy is listed between such a row and the next."]}, "run_times": ["a search for a fragment's layers with the learned potential PET-MAD (80 atoms): 2,124 s on 16 vCPUs (AMD EPYC).", "anneals by molecular dynamics, and relaxations with a learned potential, and not DFT, 10 runs (65 to 80 atoms): 81 to 142 s each on one shared H100.", "relaxations with a learned potential, and not DFT, 10 runs (65 to 80 atoms): 1 to 2 s each on one shared H100.", "rev-vdW-DF2 relaxation of a slab in our DFT code, 35 runs (64 to 80 atoms): 78 to 685 s each on 16 vCPUs (AMD EPYC, Intel Xeon).", "rev-vdW-DF2 single point on a slab in our DFT code, with a search for lower electronic states, 11 runs (64 to 79 atoms): 35 to 919 s each on 16 vCPUs (AMD EPYC, Intel Xeon).", "r²SCAN+rVV10 single point on a slab in our DFT code, with a search for lower electronic states, 10 runs (64 to 79 atoms): 126 to 344 s each on 16 vCPUs (AMD EPYC, Intel Xeon).", "optB88-vdW single point on a slab in our DFT code, with a search for lower electronic states, 10 runs (64 to 79 atoms): 48 to 100 s each on 16 vCPUs (AMD EPYC, Intel Xeon).", "RPBE single point on a slab in our DFT code, with a search for lower electronic states, 10 runs (64 to 79 atoms): 36 to 173 s each on 16 vCPUs (AMD EPYC, Intel Xeon).", "rev-vdW-DF2 force constants of an adsorbate by finite differences in our DFT code, 9 runs (65 to 79 atoms): 132 to 254 s each on 16 vCPUs (AMD EPYC, Intel Xeon)."]}